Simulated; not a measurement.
{"formula": "CaCuGe2", "space_group": "Cmcm", "property": "electric field gradients and quadrupole couplings", "method": {"name": "r²SCAN", "program": "dft", "known_error": "In our tests on 74 crystals, 83 quadrupole couplings of various elements lay typically 10% from the measured ones, and within 25% four times in five, though small ones can be far off."}, "notes": ["The gradients are for atoms at rest. Vzz is the tensor's principal value of largest size. A coupling is the size of eQVzz/h, for the isotope's tabulated quadrupole moment Q (Stone, IAEA, INDC(NDS)-0833, 2021). A site's number counts its element's sites in the structure's order."], "caution": "Some of these results are doubtful; see the notes after them.", "values": {"sites": {"Ca": {"Vzz_1e21_V_per_m2": -1.07, "asymmetry": 0.81, "isotope": "43Ca", "quadrupole_coupling_size_MHz": 1.05, "highest_NQR_line_MHz": 0.21}, "Cu": {"Vzz_1e21_V_per_m2": -2.28, "asymmetry": 0.34, "Vzz_axis": "along b (towards a neighbouring Ge)", "isotope": "63Cu", "quadrupole_coupling_size_MHz": 12.1, "highest_NQR_line_MHz": 6.19}, "Ge1": {"Vzz_1e21_V_per_m2": 6.0, "asymmetry": 0.55, "isotope": "73Ge", "quadrupole_coupling_size_MHz": 28.4, "highest_NQR_line_MHz": 4.62}, "Ge2": {"Vzz_1e21_V_per_m2": -12.2, "asymmetry": 0.4, "isotope": "73Ge", "quadrupole_coupling_size_MHz": 58.1, "highest_NQR_line_MHz": 9.55}}}, "structure": {"cell": {"a": 4.239, "b": 17.847, "c": 4.03}, "sites": [["Ca", "4c", 0, 0.106, 0.25], ["Cu", "4c", 0, 0.328, 0.25], ["Ge", "4c", 0, 0.4603, 0.25], ["Ge", "4c", 0, 0.7514, 0.25]], "relaxed_in": "r²SCAN", "starting_structure": "a calculated one from the Alexandria database"}, "ground_state": {"method": "r²SCAN", "program": "dft", "energy_above_hull_meV_per_atom": 21, "magnetic_order": "none"}, "notes_on_the_results": {"notes": ["By Löwdin's projections, Cu's d orbitals hold 9.70 electrons, and dxy + dx²−y² − (dxz + dyz)/2 − dz² is 0.00, with z along the axis of Vzz. These counts move charge from anions to cations, so they compare only between sites with like neighbours, and to about 0.03 electron. A positive imbalance makes Vzz more positive, but uneven p orbitals, which aren't counted, often outweigh it.", "At Ca, Ge1 and Ge2, a coarser mesh of k-points may change the gradient by up to a quarter, or by 0.04 × 10²¹ V/m² where it is small.", "Where the asymmetry is near 1, Vzz's sign and axis say little."]}, "run_times": {"this_property": ["r²SCAN single point with electric field gradients, 2 runs (8 atoms): 13 s (1,200 k-points) and 22 s (2,500 k-points) on 16 vCPUs (AMD EPYC).", "r²SCAN single point (8 atoms, 540 k-points): 28 s on 4 vCPUs (AMD EPYC).", "Together these used 11 vCPU-minutes."]}}